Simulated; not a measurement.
{"formula": "Hf5RhSb2", "space_group": "I4/mcm", "property": "orbital make-up of the electronic states", "method": {"name": "r²SCAN, with Löwdin's projections of the states", "program": "our DFT code", "known_error": "In our tests on 61 crystals, our DFT code and VASP agreed within 0.05 eV on a centre and 1 point on a share nine times in ten, but another choice of orbitals often changes a share by 10 to 60% of itself, and typically moves a centre by 0.1 eV, or by 0.3 for an early metal's d and 0.7 for a metal's p."}, "notes": ["Our DFT code projects the states on free atoms' orbitals, made orthogonal by Löwdin's method, and our own script averages over energy, so counts and shares are approximate.", "A shell's centre is the mean energy of the middle 80% of its filled states, over all its element's atoms, and its marks are the means around their 10% and 90% points. Its count includes its share of the bonds, so a formally empty shell has one too.", "Energies are from the Fermi level, and states are counted down to −12 eV, or −17 for Hf 5d, Sb 5s and Sb 5p. A shell may have gaps between its marks, so its centre is a mean and needn't be a level. Weight in a distant band can pull a mark far out, and the centre too.", "Densities of states are of both spins, and are converged to about 5%, except beside narrow peaks and in dips. Those at the Fermi level are averaged over about 0.1 eV, so beside a steep edge they take in its tail.", "The rest of the states lies in shells that aren't named, such as most elements' outer s, or in no orbital, as between the atoms. Most metals' empty p shells aren't projected on, so their neighbours' counts and shares take in part of that weight.", "These states are calculated without spin–orbit coupling, which would split Hf 5d and Sb 5p."], "caution": "The crystal's structure or ground state is in some doubt; see the notes after the results.", "values": {"filled_shells": {"Hf 5d": {"electrons_per_atom": 3.1, "centre_eV": -2.11, "lower_mark_eV": -5.7, "upper_mark_eV": -0.3}, "Rh 4d": {"electrons_per_atom": 8.2, "centre_eV": -3.25, "lower_mark_eV": -4.4, "upper_mark_eV": -1.5}, "Sb 5s": {"electrons_per_atom": 1.4, "centre_eV": -10.63, "lower_mark_eV": -11.4, "upper_mark_eV": -7.8}, "Sb 5p": {"electrons_per_atom": 3.6, "centre_eV": -4.02, "lower_mark_eV": -5.9, "upper_mark_eV": -2.1}}, "states_at_the_fermi_level_per_eV_per_atom": 0.92, "mean_states_per_eV_per_atom_in_ranges_from_the_fermi_level": {"−1.5 to 0 eV": 0.79, "−0.3 to 0 eV": 0.93, "0 to 0.3 eV": 0.92, "0 to 1.5 eV": 0.63}, "shares_at_the_fermi_level_percent": {"Hf 5d": 78, "Rh 4d": 10, "Sb 5p": 3, "the rest": 9}, "states_at_the_fermi_level_per_eV_per_atom_of_its_element": {"Hf 5d": 1.15, "Rh 4d": 0.72, "Sb 5s": 0.015, "Sb 5p": 0.098}}, "structure": {"cell": {"a": 10.934, "c": 5.564}, "sites": [["Hf", "4b", 0, 0.5, 0.25], ["Hf", "16k", 0.0733, 0.2091, 0], ["Rh", "4a", 0, 0, 0.25], ["Sb", "8h", 0.164, 0.664, 0]], "relaxed_in": "r²SCAN", "starting_structure": "a calculated one, made by putting other elements into a structure from the Materials Project or the Crystallography Open Database and relaxing it with the learned potential PET-OMat"}, "ground_state": {"method": "r²SCAN", "program": "our DFT code", "energy_above_hull_meV_per_atom": 58, "magnetic_order": "ferromagnetic", "kind_of_order_is_decided_in_this_method": false}, "notes_on_the_results": {"notes": ["Within 1.5 eV of the Fermi level the density of states, per eV and atom and averaged over about 0.1 eV, is highest (0.96) at −0.30 eV. It stays above half of that from −1.93 to +0.53 eV, which reaches beyond those 1.5 eV. Within 1.5 eV of the Fermi level it is lowest (0.42) at +0.65 eV.", "The remaining notes are on the crystal's structure and ground state.", "The magnetic order is undecided, since the lowest states are too close to rank with confidence. DFT often gives a metal weak moments that the real one lacks, so this one's may not be real."]}, "run_times": {"this_property": ["Our DFT code, r²SCAN single point with density of states, 2 runs (16 atoms, 13×13×13 k-mesh for the density of states, spin-polarised): 2.5 min (7×7×7 k-mesh) and 8.9 min (11×11×11 k-mesh) on 16 vCPUs."]}}